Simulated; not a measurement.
{"film": "amorphous Ta₃N₅", "guest": "Na", "method": "Plane-wave PAW DFT in our DFT code, at Γ, in fixed periodic cells with one added atom of the guest. Many starts were proposed by a learned potential, and r²SCAN found every structure here, with a cutoff of 330 eV, coarse grids and a held total spin. Energies are single points at those structures, with a free spin and the program's search for lower electronic states, in r²SCAN, r²SCAN+rVV10 and PBEsol at 570 eV, and in HSE06 and DD-PBE0 at 510 eV. (The cutoffs are smooth, and the program's warnings quote their upper ends, 10% higher.) Another method may prefer another site, spin or path than r²SCAN's. DD-PBE0 is PBE0 with 1/ε∞ of exact exchange, here 0.11. A full shell with a wide gap was tested for a magnetic state only in r²SCAN. There is no spin–orbit coupling, and no thermal or zero-point term. A cell's highest filled and lowest empty Kohn–Sham levels are given where they lie at the guest, shifted for its images, which can put them outside the gap.", "cells": "The film is modelled by 5 periodic cells, with no surface, which were chosen from 8 for a low energy and a wide gap. They were quenched from the melt, with springs to keep hot anions from pairing: 3 by the learned potential NEP89, under 1 GPa, at a median of about 40 K/ps and 2 by the learned potential PET-MAD-S 1.6 at a median of about 300 K/ps. The learned potential PET-MAD-S 1.6 then annealed each briefly and kept whichever of 230 or more local disturbances lowered it, and r²SCAN+rVV10 relaxed it to zero stress. This record uses 2 of them.", "check_against_measurements": "We found no measured energy of solution or charge level to check these against. Ten ions' bonds in silica, two silicate glasses and As₂Se₃ were a mean of 3.7% from those in X-ray absorption, and mostly too long, which missed our mark of 3%. The measured ions have compensating charges nearby, which these lack, and six are in a glass of another composition.", "known_errors": "Cells scatter by a median 0.14 eV, and in 10 trials another seed's first search moved the stablest energy by a mean of 0.15 eV (each about 6% of a typical one), and at worst by 0.65 eV. In cells four times as large, 9 energies at charge +1 moved by a mean of 0.02 eV (about 1%), 16 at +2 by 0.10 eV (2%), and 10 at higher charges by 0.25 eV (5%), and at worst by 0.53 eV. About a tenth of charged sites have a potential that is centred away from the guest, and can be further off. VASP's r²SCAN, at the same structures, differed from 21 energies of solution by a mean of 0.04 eV (1.5%). A search twice as hard found a site over 0.1 eV lower for 16 of 81 charges, and ended that much higher for 3. Real films have rarer and deeper sites, and other defects, than a few small cells do, and their density may differ.", "film_alone": {"atoms_in_a_cell": {"N": 70, "Ta": 42}, "density_g_per_cm3": 10.28, "r²SCAN_permittivity_at_Γ_as_a_median_of_three_cells": {"static": 42.15, "optical": 8.98}, "gap_at_Γ_eV": {"r²SCAN": 1.71, "r²SCAN+rVV10": 1.7, "PBEsol": 1.41, "HSE06": 2.33, "DD-PBE0": 2.14}}, "definitions": "An energy of solution is that of moving one atom from its own crystal (bcc Na, relaxed in each semilocal method on a dense mesh), or from the vacuum, to the lowest site found in a cell. Any electrons go to or from the middle of that method's gap. A real contact sets another Fermi level, and each eV higher adds the charge × 1 eV, so a negative energy needn't mean that the metal dissolves. A charge is the whole cell's, and needn't be the guest's oxidation state. Its images are corrected by Kumagai and Oba's scheme. Charges from 0 to +1 were tried. A learned potential relaxed over 100 starts in a cell, in its voids and its bonds, and at each charge r²SCAN relaxed the lowest few and some others. The guest replaces no atom, so a slow reaction with the film could end lower. A charge has values only if r²SCAN leaves no loose electron, hole or spin in the film in at least half of the cells, though the film's own bonds may take up or give a pair of electrons. A level under 0 or over the gap lies in a band. Two of the film's atoms count as bonded up to 0.33 Å over their covalent radii's sum, unless both are Si, Ge, B or P and they share two or more N, O or C neighbours. A bond is listed as broken or made only if their distance also changes by over 0.5 Å, and a metal's contacts with metals, Si or Ge aren't listed.", "stablest_charge_at_mid-gap": {"r²SCAN": "+1", "r²SCAN+rVV10": "+1", "PBEsol": "+1", "HSE06": "+1", "DD-PBE0": "+1"}, "its_mean_energy_of_solution_eV": {"from_its_crystal": {"r²SCAN": -2.57, "r²SCAN+rVV10": -2.73, "PBEsol": -2.52}, "from_the_free_atom": {"r²SCAN": -3.65, "r²SCAN+rVV10": -3.87, "PBEsol": -3.67, "HSE06": -3.62, "DD-PBE0": -3.46}}, "references'_moments_μB": {"the_free_atom": 1.0}, "methods_agree_on": {"the_sign_from_its_crystal": true, "the_sign_from_the_free_atom": true}, "by_charge": {"+1": {"mean_from_its_crystal_eV": {"r²SCAN": -2.57, "r²SCAN+rVV10": -2.73, "PBEsol": -2.52}, "mean_from_the_free_atom_eV": {"r²SCAN": -3.65, "r²SCAN+rVV10": -3.87, "PBEsol": -3.67, "HSE06": -3.62, "DD-PBE0": -3.46}, "r²SCAN_lowest_sites": {"cell 1": {"from_its_crystal_eV": -2.7, "charge_correction_in_that_eV": 0.07, "film's_bonds_changed": "none", "neighbours_Å": "N 2.35, N 2.38, N 2.47, N 2.55, N 2.82", "guest's_Bader_charge_e": 0.87, "cell's_moment_μB": 0, "atoms_within_3.6_Å_of_the_guest_xyz": "N 1.87 0.05 -1.41; N -0.47 -1.87 1.39; N -1.74 1.16 -1.30; N 1.22 2.18 0.53; N -2.35 0.32 1.53; N -2.43 -1.52 -1.04; Ta -3.04 0.15 -0.29; Ta 2.47 1.99 -1.01; N 2.27 0.09 2.52; Ta -1.43 -1.08 2.90; Ta 0.26 -3.50 0.70; Ta 2.83 -1.69 -1.40"}, "cell 2": {"from_its_crystal_eV": -2.45, "charge_correction_in_that_eV": 0.04, "film's_bonds_changed": {"broken": {"Ta–N": 2}, "made": {"Ta–N": 4}}, "neighbours_Å": "N 2.38, N 2.47, N 2.53, N 2.70, N 2.70", "guest's_Bader_charge_e": 0.88, "cell's_moment_μB": 0, "atoms_within_3.6_Å_of_the_guest_xyz": "N 0.83 0.98 2.00; N -0.25 2.42 -0.43; N 1.96 -1.45 0.67; N -2.68 0.16 -0.24; N -1.16 -2.37 -0.56; N 2.75 1.34 -0.09; N -1.88 -0.73 2.31; N 0.65 0.86 -3.00; Ta -2.61 -1.67 0.77; Ta 2.68 0.38 1.68; Ta -0.74 2.26 -2.24; N 1.15 -2.11 -2.27; Ta 0.71 -3.17 -0.67; Ta -0.01 2.82 1.80; N 0.60 -1.30 3.15"}}}}, "charges_with_no_value": {"0": "In r²SCAN an electron lies in the film, away from the guest, in most or all of the cells."}, "run_times": ["the guest's starting places, by geometry alone, 2 runs: 6 s each on 4 vCPUs (AMD EPYC).", "relaxations with a learned potential, and not DFT, 8 runs (113 atoms): 6 to 22 s each on one shared H100.", "relaxations at each charge, in r²SCAN at the searches' cutoff, in our DFT code, 2 runs (113 atoms): 708 to 765 s each on 8 vCPUs (AMD EPYC).", "single points in r²SCAN, then r²SCAN+rVV10, then PBEsol, with the search for lower states, in our DFT code, 4 runs (112 to 113 atoms): 168 to 372 s each on 8 vCPUs (AMD EPYC, Intel Xeon).", "single points in HSE06, then DD-PBE0, with the search for lower states, in our DFT code, 2 runs (112 atoms): 21 to 22 s each on one H200.", "single points in HSE06, then DD-PBE0, with the search for lower states, in our DFT code, 2 runs (113 atoms): 19 to 28 s each on one H100.", "relaxations of the film with the guest taken out, in r²SCAN at the searches' cutoff, in our DFT code, 2 runs (112 atoms): 67 to 78 s each on 4 vCPUs (Intel Xeon).", "single points in r²SCAN, with the search for lower states, in our DFT code (112 atoms): 161 s on 8 vCPUs (Intel Xeon).", "the free atom in r²SCAN, in our DFT code (1 atoms): 24 s on 8 vCPUs (AMD EPYC).", "the free atom in r²SCAN+rVV10, in our DFT code (1 atoms): 30 s on 8 vCPUs (AMD EPYC).", "the free atom in PBEsol, in our DFT code (1 atoms): 10 s on 8 vCPUs (AMD EPYC).", "the free atom in HSE06, in our DFT code (1 atoms): 23 s on 8 vCPUs (AMD EPYC).", "the free atom in DD-PBE0, in our DFT code (1 atoms): 38 s on 8 vCPUs (Intel Xeon).", "the guest's own crystal, relaxed in r²SCAN, in our DFT code (1 atoms): 10 s on 8 vCPUs (AMD EPYC).", "the guest's own crystal, relaxed in r²SCAN+rVV10, in our DFT code (1 atoms): 10 s on 8 vCPUs (AMD EPYC).", "the guest's own crystal, relaxed in PBEsol, in our DFT code (1 atoms): 8 s on 8 vCPUs (AMD EPYC)."]}